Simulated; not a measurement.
{"material": "HfO2 with Gd on 3.12% of the cation sites and Nb on 3.12% of the cation sites, stress-free", "series": ["Fluorite oxides with 1 Gd on cation sites and 1 Nb on cation sites, in a cell of 32 formula units, stress-free: the host changes", "HfO2 with 1 X on cation sites and 1 Nb on cation sites, in a cell of 32 formula units, stress-free: the element X changes", "HfO2 with n Gd on cation sites and n Nb on cation sites, in a cell of 32 formula units, stress-free: the number n changes"], "method": "Plane-wave PAW DFT in our DFT code, with static nuclei, in a neutral periodic cell of 32 formula units, Hf30GdNbO64. Structures were searched with the learned potential PET-MAD, which also proposed the steps, and relaxed on r²SCAN+rVV10's forces at the k-point (¼, ¼, ¼). Values in r²SCAN, PBEsol and LDA are each relaxed again in that functional, on its own lattice, and HSE06's are single points on the r²SCAN+rVV10 structures. Energies, gaps and charges are taken on four k-points that include Γ, after a search for lower electronic states, which also tries spin in the main method, and in the others if the gap is narrow. A gap is between the last filled and the first empty level there, a defect's included. The smooth cutoff is centred at 570 eV, or 510 eV in HSE06. The cell's edges are free and its angles held, but for the monoclinic phase's own. The polar phase's long axis is a, its polar and spacer layers alternate along b, and its polar axis is c. Space groups are those of the pure oxides. Each phase was tested for a plateau by relaxing its atoms further, towards 0.001 eV/Å, and then its cell if they moved, and any fall of over 0.5 meV per formula unit was kept. The cations are in one fixed quasi-random arrangement. The 4f shell of Gd is held in the core. VASP 6.6.1 repeated the r²SCAN+rVV10 points at (¼, ¼, ¼) and 600 eV. Coordinations are Hoppe's effective ones, with their weighted bond lengths. The search for the tetragonal phase leans against forms in which Hf and Zr lose their eighth bond, and of two searches for a sevenfold phase, one that keeps it whole is preferred to one that half collapses. Two cells' levels are lined up by the mean electrostatic potential at their O atoms. There is no vibrational, surface or interface energy.", "known_errors": ["The checks against measurements give mean differences, for r²SCAN+rVV10 unless another method is named. Our marks were set beforehand. A value's is in brackets, and changes between compositions or stresses have to be within 50% of their size, with 80% going the right way.", "The polar phase's lattice constants, against measured ones of HfO2 with Ce, Y or Zr and of ZrO2: 0.6% off on 16 values (mark 1%). This met our marks.", "The HSE06 gap, against a film of Hf0.5Zr0.5O2: 6% too high on 1 value (mark 10%). This met our marks.", "The tetragonal phase's energy over the monoclinic's at 0 K, against the heats of that change in hot HfO2 and ZrO2: 28% too high on 2 values (mark 30%); the change is 98% off. This missed our marks.", "Whether the dopants with which one lab found a high remanent polarisation (Y, La, Sr, Ba, Nd, Sm and Er) favour polar over monoclinic HfO2, at 6.25%, more than those with a low one (Al, Ga, In, Mg, Co and Ni): 42 of 42 pairs go the right way. This met our marks. The order within either group wasn't tested.", "Which way HfO2's phases move with more Y, Sr, Ba, Mg or Ce, against experiment: 5 of 6 go the right way. This met our marks. The wrong one is Mg's.", "Other dopants weren't checked, nor the effects of vacancies or strain.", "VASP's r²SCAN+rVV10 differs by 6% on 23 energies (of 36 meV per formula unit on average).", "In undoped crystals, on 33 energies (of 47 meV per formula unit on average), the differences from the RPA are 6% for r²SCAN+rVV10, 33% for r²SCAN, 13% for PBEsol, 35% for LDA and 50% for HSE06.", "A doped cell's stress-free phases are searched twice, the second time harder. So a lower form may remain.", "Another quasi-random arrangement of the dopants changed 84 energies between phases by 24% on average, and 28 meV per formula unit at most."], "energy_over_the_polar_phase_meV_per_formula_unit": {"monoclinic (P2₁/c)": {"r²SCAN+rVV10": -39.0, "r²SCAN": -55.9, "PBEsol": -55.9, "LDA": -44.9, "HSE06": -63.4, "r²SCAN+rVV10 in VASP": -40.5, "methods_agree_on_the_sign": "yes"}, "antipolar orthorhombic (Pbca)": {"r²SCAN+rVV10": -19.8, "r²SCAN": -15.7, "PBEsol": -16.7, "LDA": -18.9, "HSE06": -13.0, "r²SCAN+rVV10 in VASP": -20.8, "methods_agree_on_the_sign": "yes"}, "tetragonal (P4₂/nmc)": {"r²SCAN+rVV10": 67.5, "r²SCAN": 68.1, "PBEsol": 62.8, "LDA": 56.9, "HSE06": 62.4, "r²SCAN+rVV10 in VASP": 69.7, "methods_agree_on_the_sign": "yes"}, "non-polar orthorhombic (Pbcn)": {"r²SCAN+rVV10": 63.5, "r²SCAN": 18.8, "PBEsol": 60.3, "LDA": 119.8, "HSE06": -6.2, "r²SCAN+rVV10 in VASP": 72.7, "methods_agree_on_the_sign": "no"}}, "lowest_of_these": {"r²SCAN+rVV10": "monoclinic", "r²SCAN": "monoclinic", "PBEsol": "monoclinic", "LDA": "monoclinic", "HSE06": "monoclinic", "r²SCAN+rVV10 in VASP": "monoclinic"}, "r²SCAN+rVV10_over_the_polar_phase_in_two_other_quasi_random_arrangements_searched_once_meV_per_formula_unit": [{"monoclinic": -39.5, "antipolar": -19.6, "tetragonal": 62.2, "Pbcn": 58.3}, {"monoclinic": -41.0, "antipolar": -18.7, "tetragonal": 66.8, "Pbcn": 60.8}], "changes": {"from": "HfO2, stress-free", "the monoclinic (P2₁/c) phase's energy over the polar phase's, in meV per formula unit": {"r²SCAN+rVV10": 5.2, "r²SCAN": 5.8, "PBEsol": 4.9, "LDA": 4.7, "HSE06": 5.9, "methods_agree_on_the_sign": "yes"}, "the antipolar orthorhombic (Pbca) phase's energy over the polar phase's, in meV per formula unit": {"r²SCAN+rVV10": 0.0, "r²SCAN": 0.3, "PBEsol": 0.0, "LDA": -0.3, "HSE06": 0.4, "methods_agree_on_the_sign": "too close to tell"}, "the tetragonal (P4₂/nmc) phase's energy over the polar phase's, in meV per formula unit": {"r²SCAN+rVV10": -13.8, "r²SCAN": -14.6, "PBEsol": -12.5, "LDA": -11.4, "HSE06": -14.8, "methods_agree_on_the_sign": "yes"}, "the non-polar orthorhombic (Pbcn) phase's energy over the polar phase's, in meV per formula unit": {"r²SCAN+rVV10": -2.4, "r²SCAN": -1.6, "PBEsol": -2.3, "LDA": -3.2, "HSE06": -2.1, "methods_agree_on_the_sign": "too close to tell"}, "the polar phase's gap, in eV": {"r²SCAN+rVV10": -1.45, "r²SCAN": -1.45, "PBEsol": -1.26, "LDA": -1.24, "HSE06": -1.51, "methods_agree_on_the_sign": "yes"}, "the polar phase's last filled and first empty levels, in eV": {"HSE06": [0.03, -1.48]}}, "phases": {"polar orthorhombic (Pca2₁)": {"search": "PET-MAD relaxed 51 starts, of which 51 kept this phase, and r²SCAN+rVV10 refined 2.", "r²SCAN+rVV10": {"a_b_c_A": [5.239, 5.027, 5.053], "volume_per_cation_site_A3": 33.27, "by_element": {"Gd": {"coordination": 6.8, "bond_A": 2.283, "bader_charge_e": 2.21}, "Hf": {"coordination": 6.8, "bond_A": 2.132, "bader_charge_e": 2.73}, "Nb": {"coordination": 6.5, "bond_A": 2.046, "bader_charge_e": 2.88}, "O": {"coordination": 3.4, "bond_A": 2.129, "bader_charge_e": -1.36}}, "mean_anion_shifts_from_fluorite_A": {"tetragonal_along_a": 0.353, "polar_along_c": 0.287, "antipolar_along_c": 0.285}, "rms_shift_from_the_pure_phase_A": 0.06}, "r²SCAN": {"a_b_c_A": [5.256, 5.039, 5.068]}, "PBEsol": {"a_b_c_A": [5.236, 5.026, 5.05]}, "LDA": {"a_b_c_A": [5.189, 4.986, 5.006]}, "gap_eV": {"r²SCAN+rVV10": 3.53, "r²SCAN": 3.53, "PBEsol": 3.12, "LDA": 3.13, "HSE06": 4.63}}, "monoclinic (P2₁/c)": {"search": "PET-MAD relaxed 51 starts, of which 51 kept this phase, and r²SCAN+rVV10 refined 2.", "r²SCAN+rVV10": {"a_b_c_A": [5.26, 5.096, 5.194], "angles_deg": [90.0, 90.0, 99.2], "volume_per_cation_site_A3": 34.37, "by_element": {"Gd": {"coordination": 6.8, "bond_A": 2.273, "bader_charge_e": 2.19}, "Hf": {"coordination": 6.7, "bond_A": 2.127, "bader_charge_e": 2.72}, "Nb": {"coordination": 6.4, "bond_A": 2.043, "bader_charge_e": 2.88}, "O": {"coordination": 3.4, "bond_A": 2.127, "bader_charge_e": -1.36}}}, "r²SCAN": {"a_b_c_A": [5.3, 5.122, 5.191], "angles_deg": [90.0, 90.0, 99.4]}, "PBEsol": {"a_b_c_A": [5.274, 5.104, 5.185], "angles_deg": [90.0, 90.0, 99.6]}, "LDA": {"a_b_c_A": [5.217, 5.056, 5.15], "angles_deg": [90.0, 90.0, 99.5]}, "gap_eV": {"r²SCAN+rVV10": 3.45, "r²SCAN": 3.4, "PBEsol": 3.01, "LDA": 3.07, "HSE06": 4.54}, "last_filled_and_first_empty_levels'_shifts_from_the_polar_phase_eV": {"HSE06": [0.02, -0.07]}}, "antipolar orthorhombic (Pbca)": {"search": "PET-MAD relaxed 51 starts, of which 51 kept this phase, and r²SCAN+rVV10 refined 2.", "r²SCAN+rVV10": {"a_b_c_A": [5.226, 5.0, 5.056], "volume_per_cation_site_A3": 33.02, "by_element": {"Gd": {"coordination": 6.8, "bond_A": 2.287, "bader_charge_e": 2.21}, "Hf": {"coordination": 6.8, "bond_A": 2.134, "bader_charge_e": 2.73}, "Nb": {"coordination": 6.6, "bond_A": 2.05, "bader_charge_e": 2.88}, "O": {"coordination": 3.4, "bond_A": 2.131, "bader_charge_e": -1.36}}}, "r²SCAN": {"a_b_c_A": [5.236, 5.015, 5.071]}, "PBEsol": {"a_b_c_A": [5.224, 4.999, 5.054]}, "LDA": {"a_b_c_A": [5.182, 4.957, 5.009]}, "gap_eV": {"r²SCAN+rVV10": 3.63, "r²SCAN": 3.61, "PBEsol": 3.21, "LDA": 3.24, "HSE06": 4.74}, "last_filled_and_first_empty_levels'_shifts_from_the_polar_phase_eV": {"HSE06": [-0.13, -0.02]}}, "tetragonal (P4₂/nmc)": {"search": "PET-MAD relaxed 51 starts, of which 51 kept this phase, and r²SCAN+rVV10 refined 6.", "r²SCAN+rVV10": {"a_b_c_A": [5.188, 5.06, 5.055], "volume_per_cation_site_A3": 33.18, "by_element": {"Gd": {"coordination": 7.7, "bond_A": 2.324, "bader_charge_e": 2.22}, "Hf": {"coordination": 6.6, "bond_A": 2.137, "bader_charge_e": 2.74}, "Nb": {"coordination": 4.2, "bond_A": 1.915, "bader_charge_e": 2.84}, "O": {"coordination": 3.2, "bond_A": 2.133, "bader_charge_e": -1.36}}, "rms_shift_from_the_pure_phase_A": 0.1, "share_of_Hf_and_Zr_with_eight_bonds_of_those_that_vacancies_allow": 1}, "r²SCAN": {"a_b_c_A": [5.217, 5.074, 5.068]}, "PBEsol": {"a_b_c_A": [5.178, 5.058, 5.052]}, "LDA": {"a_b_c_A": [5.109, 5.017, 5.01]}, "gap_eV": {"r²SCAN+rVV10": 3.86, "r²SCAN": 3.88, "PBEsol": 3.44, "LDA": 3.36, "HSE06": 4.97}, "last_filled_and_first_empty_levels'_shifts_from_the_polar_phase_eV": {"HSE06": [-0.15, 0.19]}}, "non-polar orthorhombic (Pbcn)": {"search": "PET-MAD relaxed 51 starts, of which 51 kept this phase, and r²SCAN+rVV10 refined 2.", "r²SCAN+rVV10": {"a_b_c_A": [5.71, 4.918, 5.206], "volume_per_cation_site_A3": 36.55, "by_element": {"Gd": {"coordination": 5.8, "bond_A": 2.257, "bader_charge_e": 2.23}, "Hf": {"coordination": 5.8, "bond_A": 2.08, "bader_charge_e": 2.74}, "Nb": {"coordination": 5.6, "bond_A": 1.987, "bader_charge_e": 2.9}, "O": {"coordination": 2.9, "bond_A": 2.079, "bader_charge_e": -1.36}}}, "r²SCAN": {"a_b_c_A": [5.744, 4.918, 5.227]}, "PBEsol": {"a_b_c_A": [5.717, 4.918, 5.204]}, "LDA": {"a_b_c_A": [5.636, 4.899, 5.147]}, "gap_eV": {"r²SCAN+rVV10": 4.11, "r²SCAN": 4.1, "PBEsol": 3.7, "LDA": 3.72, "HSE06": 5.22}, "last_filled_and_first_empty_levels'_shifts_from_the_polar_phase_eV": {"HSE06": [-0.37, 0.21]}}}, "r²SCAN+rVV10_structure_of_the_polar_phase": {"cell_A": [[10.479, 0.0, 0.0], [0.0, 10.054, 0.0], [0.0, 0.0, 10.105]], "fractional_positions": {"Gd": "0.0115 0.0059 0.0004", "Hf": "0.0170 0.0087 0.5005; 0.9835 0.2424 0.2519; 0.9849 0.2409 0.7504; 0.0156 0.5090 0.9996; 0.0164 0.5095 0.4997; 0.9823 0.7424 0.2527; 0.9830 0.7394 0.7486; 0.2342 0.0105 0.2518; 0.2345 0.0080 0.7487; 0.2643 0.2392 0.9962; 0.2662 0.2413 0.5007; 0.2339 0.5083 0.7512; 0.2692 0.7421 0.9981; 0.2664 0.7419 0.5009; 0.5161 0.0090 0.0008; 0.5166 0.0077 0.5000; 0.4862 0.2416 0.2521; 0.4838 0.2402 0.7506; 0.5167 0.5081 0.9992; 0.5165 0.5071 0.5007; 0.4836 0.7426 0.2487; 0.4850 0.7407 0.7492; 0.7343 0.0108 0.2495; 0.7334 0.0090 0.7502; 0.7653 0.2431 0.0014; 0.7675 0.2414 0.5016; 0.7329 0.5108 0.2504; 0.7338 0.5076 0.7485; 0.7667 0.7391 0.9971; 0.7652 0.7420 0.5008", "Nb": "0.2333 0.5095 0.2479", "O": "0.1372 0.1542 0.1317; 0.1174 0.1462 0.3771; 0.1328 0.1442 0.6234; 0.1262 0.1534 0.8694; 0.0689 0.4177 0.1888; 0.1872 0.4134 0.4241; 0.0676 0.4100 0.6784; 0.1849 0.4129 0.9340; 0.1393 0.6417 0.1282; 0.1176 0.6441 0.3740; 0.1344 0.6436 0.6244; 0.1172 0.6435 0.8755; 0.0718 0.9081 0.1976; 0.1877 0.9133 0.4373; 0.0654 0.9104 0.6827; 0.1935 0.9059 0.9240; 0.3831 0.1123 0.1257; 0.3679 0.1060 0.3760; 0.3836 0.1057 0.6245; 0.3691 0.1025 0.8751; 0.3134 0.3519 0.1873; 0.4348 0.3386 0.4327; 0.3156 0.3392 0.6814; 0.4323 0.3395 0.9320; 0.3811 0.6020 0.1271; 0.3612 0.6024 0.3709; 0.3837 0.6042 0.6234; 0.3689 0.6046 0.8743; 0.3193 0.8423 0.1782; 0.4349 0.8372 0.4301; 0.3185 0.8382 0.6800; 0.4397 0.8358 0.9326; 0.6312 0.1468 0.1257; 0.6172 0.1456 0.3754; 0.6335 0.1447 0.6251; 0.6143 0.1446 0.8759; 0.5654 0.4103 0.1805; 0.6844 0.4103 0.4309; 0.5658 0.4095 0.6804; 0.6821 0.4102 0.9300; 0.6317 0.6455 0.1252; 0.6139 0.6446 0.3756; 0.6331 0.6442 0.6248; 0.6186 0.6444 0.8742; 0.5666 0.9121 0.1826; 0.6845 0.9112 0.4309; 0.5657 0.9105 0.6802; 0.6856 0.9123 0.9323; 0.8751 0.1145 0.1328; 0.8680 0.1055 0.3775; 0.8842 0.1045 0.6253; 0.8591 0.1146 0.8702; 0.8190 0.3471 0.1807; 0.9354 0.3400 0.4324; 0.8175 0.3400 0.6802; 0.9375 0.3377 0.9349; 0.8841 0.6079 0.1244; 0.8655 0.6057 0.3750; 0.8828 0.6042 0.6232; 0.8672 0.5948 0.8736; 0.8192 0.8438 0.1770; 0.9344 0.8375 0.4334; 0.8147 0.8388 0.6800; 0.9297 0.8235 0.9238"}}, "run_times": ["one phase's search with PET-MAD, and its r²SCAN+rVV10 relaxations in our DFT code, 20 runs (96 atoms): 147 to 1,572 s each on 8 vCPUs (AMD EPYC, Intel Xeon).", "tighter r²SCAN+rVV10 relaxations of the phases in our DFT code, 15 runs (96 atoms): 54 to 345 s each on 8 vCPUs (AMD EPYC, Intel Xeon).", "r²SCAN+rVV10 single points in our DFT code, with a search for lower electronic states and Bader charges (96 atoms): 2,518 s on 8 vCPUs (Intel Xeon).", "the phases, bands and saddle relaxed again in r²SCAN, in our DFT code, with steps from PET-MAD (96 atoms): 5,772 s on 8 vCPUs (Intel Xeon).", "tighter r²SCAN relaxations of the phases in our DFT code (96 atoms): 328 s on 8 vCPUs (AMD EPYC).", "r²SCAN single points in our DFT code, with a search for lower electronic states (96 atoms): 1,349 s on 8 vCPUs (AMD EPYC).", "the phases, bands and saddle relaxed again in PBEsol, in our DFT code, with steps from PET-MAD (96 atoms): 1,732 s on 8 vCPUs (Intel Xeon).", "tighter PBEsol relaxations of the phases in our DFT code (96 atoms): 468 s on 8 vCPUs (Intel Xeon).", "PBEsol single points in our DFT code, with a search for lower electronic states (96 atoms): 792 s on 8 vCPUs (Intel Xeon).", "the phases, bands and saddle relaxed again in LDA, in our DFT code, with steps from PET-MAD (96 atoms): 3,021 s on 8 vCPUs (Intel Xeon).", "tighter LDA relaxations of the phases in our DFT code (96 atoms): 275 s on 8 vCPUs (AMD EPYC).", "LDA single points in our DFT code, with a search for lower electronic states (96 atoms): 502 s on 8 vCPUs (AMD EPYC).", "HSE06 single points in our DFT code, with a search for lower electronic states (96 atoms): 3,218 s on 16 vCPUs (AMD EPYC).", "r²SCAN+rVV10 single points in our DFT code, with a search for lower electronic states, 3 runs (96 atoms): 510 to 1,171 s each on 8 vCPUs (Intel Xeon).", "HSE06 single points in our DFT code, with a search for lower electronic states (96 atoms): 94 s on one H100."]}